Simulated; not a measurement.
{"formula": "SrSnBi2", "space_group": "P4/mmm", "property": "optical response and colour of a metal", "method": {"name": "r²SCAN+rVV10", "program": "dft", "known_error": "In our tests on 21 metals, its reflectance near 633 nm missed the measured one by 4 percentage points in the median, but by 19 to 28 in copper, TiN and AuAl₂, and in an earlier test by 38 in VN."}, "notes": ["The spectrum is that of independent particles, without local fields or spin–orbit coupling. The free electrons' damping isn't calculated, but taken as 0.1 eV. The transitions between bands are smeared by 0.1 eV, and their lifetimes, which would smooth peaks and dips, are left out.", "A reflectance is a flat surface's at normal incidence, and the colour is that of its mirror reflection in daylight. They and ε are means over polarisations. The film is free-standing and has that mean ε, and the sunlight is AM1.5G. The sphere is far smaller than the wavelength, and a value for a range is a mean over photon energy.", "The lowest plasmon is taken as the first energy at which ε₁ rises through zero with an ε₂ under 2, or under 5 if that zero is sharp. The strongest peak of energy loss can lie far higher. Over 8 eV ε₁ often grazes zero, so the plasmon can be many eV wide, and another zero could have counted. Its energy hasn't been tested against measurement."], "structure": {"cell": {"a": 5.094, "c": 4.713}, "sites": [["Sr", "1a", 0, 0, 0], ["Sn", "1c", 0.5, 0.5, 0], ["Bi", "2e", 0, 0.5, 0.5]], "relaxed_in": "r²SCAN+rVV10", "starting_structure": "a calculated one from the Alexandria database"}, "values": {"unscreened_plasma_energy_of_free_electrons_eV": 6.88, "least_unscreened_plasma_energy_over_polarisations_eV": 6.08, "polarisation_of_plasmon_and_onset": "across c", "lowest_plasmon_eV": 12.53, "interband_onset_eV": null, "reflectance_percent": {"450 nm": 72, "550 nm": 77, "633 nm": 78, "650 nm": 79}, "permittivity_at_633_nm": {"ε1": -20, "ε2": 16}, "interband_ε2": {"0.5 eV": 84, "0.75 eV": 52, "1 eV": 45, "1.25 eV": 37, "1.5 eV": 27, "2 eV": 15, "3 eV": 6.6, "5 eV": 5.4}, "plasmonic_quality_−ε1/ε2_at_633_nm": 1.3, "colour_CIELAB": {"L*": 90, "a*": -1, "b*": 4, "C*": 4}, "sunlight_absorbed_by_an_opaque_piece_percent": 21, "daylight_through_a_10_nm_film_percent": 25, "width_of_hyperbolic_range_eV": 0.0, "absorption_of_a_small_sphere_in_water_um2_per_um3": {"400 to 700 nm": 16, "700 to 1350 nm": 2.4}, "mean_interband_ε2_from_800_to_2500_nm": 46}, "ground_state": {"method": "r²SCAN+rVV10", "program": "dft", "energy_above_hull_meV_per_atom": 80, "magnetic_order": "none"}, "notes_on_the_results": {"notes": ["The free electrons' plasma energy is 6.88 eV (7.2 across c and 6.1 along c). The plasmon is given for light polarised across c, where the crystal conducts best. With the transitions between bands, the lowest plasmon lies at 12.53 eV, where that polarisation's ε₁ rises through zero and ε₂, with the free electrons' part, is 0.57.", "For light polarised across c, the ε₂ of the transitions between bands is already over 1 at 0.3 eV, the lowest energy that is looked at, so no onset is given. A clear window, in which it stays under 1 just above the plasmon, is looked for only where the plasmon lies under 5 eV.", "The absorption of a small sphere of it in water has no strong, clear peak between 0.5 and 5 eV, but rises to 92 μm² per μm³ by 5 eV. The sphere's plasmon needs ε₁ near −3.5 and a small ε₂."]}, "run_times": {"this_property": ["r²SCAN+rVV10 single point with independent-particle optics (4 atoms, 490 k-points, 245-point k-mesh for the optics, 68 bands, k·p interpolation between the k-points): 53 s on 4 vCPUs (Intel Xeon)."]}}